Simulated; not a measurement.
{"material": "amorphous As₄₂Te₃₉Se₁₉", "nominal_atomic_percent": {"As": 42.0, "Se": 19.0, "Te": 39.0}, "how_its_cells_were_made": "A learned potential (a NEP) cooled 6 melts of about 100 atoms (starting temperature 1200 K) at 0.7 K/ps, under 0.3 GPa, and another, PET-MAD, annealed them. VASP, in r²SCAN+rVV10 without spin, then relaxed each glass's atoms and volume at 0 K. The melts were cooled under a load, which was chosen to bring six trial glasses near their measured densities. So fast a quench leaves more disorder than a real glass has, and the composition may really crystallise or unmix.", "cell": "Number 6 of 6. One cell's values scatter about the glass's.", "atoms_in_the_cell": {"As": 42, "Se": 19, "Te": 39}, "structure": {"method": "A learned potential's quench, last relaxed in r²SCAN+rVV10 by our DFT code.", "cubic_cell_side_angstrom": 14.658, "positions_angstrom": {"As": [[2.56, 4.34, 9.83], [8.76, 2.31, 3.38], [13.0, 4.31, 13.78], [1.55, 11.78, 8.48], [2.51, 13.86, 11.99], [12.02, 0.43, 4.46], [7.11, 4.05, 4.25], [10.58, 5.52, 11.61], [14.15, 4.77, 2.58], [6.44, 0.22, 1.24], [0.5, 11.34, 0.29], [13.56, 11.98, 13.02], [7.89, 12.4, 6.28], [3.16, 3.63, 7.51], [5.05, 2.32, 10.79], [2.06, 1.39, 7.89], [5.87, 10.64, 0.78], [4.26, 13.32, 13.74], [2.97, 4.54, 12.97], [7.7, 14.26, 11.45], [7.5, 10.28, 7.57], [9.15, 13.45, 9.59], [13.03, 10.43, 9.68], [13.84, 11.67, 5.9], [12.62, 8.6, 12.71], [11.79, 7.39, 0.13], [5.82, 5.07, 9.89], [12.57, 3.84, 4.26], [13.82, 12.34, 8.3], [5.52, 2.79, 7.42], [1.7, 5.26, 5.19], [6.03, 7.41, 2.65], [6.47, 5.14, 7.46], [8.09, 8.1, 9.65], [6.28, 8.19, 0.3], [3.18, 5.85, 0.42], [12.09, 11.71, 1.78], [9.67, 9.36, 11.1], [7.15, 0.38, 3.59], [13.59, 8.65, 8.09], [3.58, 7.41, 2.92], [10.72, 8.29, 3.57]], "Se": [[9.81, 6.64, 13.61], [11.14, 3.36, 12.59], [14.52, 3.2, 12.28], [3.83, 6.39, 9.75], [13.77, 9.94, 1.65], [9.44, 6.31, 4.05], [4.19, 10.92, 13.71], [3.78, 6.48, 5.16], [7.37, 13.99, 8.06], [7.82, 11.48, 14.21], [12.81, 6.51, 11.47], [7.14, 8.74, 5.68], [10.69, 10.32, 9.09], [12.63, 9.61, 6.1], [10.19, 8.83, 1.27], [4.24, 7.61, 13.79], [11.49, 11.5, 14.07], [3.23, 0.03, 6.23], [1.74, 4.0, 3.09]], "Te": [[13.21, 2.67, 1.2], [7.66, 2.1, 10.57], [7.52, 10.81, 11.75], [10.01, 1.73, 5.65], [1.39, 14.47, 4.49], [8.96, 4.48, 8.0], [5.01, 2.52, 4.82], [5.36, 3.56, 13.15], [9.98, 7.04, 8.1], [4.44, 14.34, 10.28], [5.71, 12.55, 4.85], [10.76, 4.74, 2.5], [8.65, 9.95, 4.05], [1.77, 2.38, 13.77], [14.5, 1.68, 6.51], [13.04, 14.53, 10.54], [5.16, 10.53, 8.6], [9.54, 14.61, 13.31], [2.02, 11.42, 11.06], [0.71, 6.81, 0.47], [14.11, 13.43, 1.69], [8.06, 1.88, 14.58], [4.14, 1.6, 1.4], [13.5, 14.59, 13.37], [1.49, 9.15, 8.04], [3.94, 10.58, 5.82], [3.15, 10.0, 3.05], [8.88, 13.22, 2.7], [7.33, 6.42, 11.51], [11.46, 12.71, 5.41], [0.6, 8.7, 13.05], [3.03, 13.72, 1.44], [10.93, 0.25, 2.01], [6.4, 4.89, 1.88], [0.02, 7.26, 4.58], [13.83, 3.05, 8.97], [12.78, 5.81, 5.96], [0.49, 5.46, 8.74], [10.77, 0.92, 9.38]]}}, "density": {"method": "The volume that VASP's r²SCAN+rVV10 gave after the learned potential's quench.", "known_error": "It was about 4% under the measured density in 32 chalcogenide glasses and films.", "g_per_cm3": 5.07}, "thermal_conductivity": {"method": "Calculated by the harmonic theory of Allen and Feldman, in r²SCAN+rVV10 without spin, by our plane-wave PAW DFT code. That relaxed the cell's atoms again at its volume, to 0.003 eV/Å, and found its force constants by perturbation theory, at 300 eV and Γ. They were interpolated to 4×4×4 wavevectors. The long-ranged forces of the Born charges are left out in this cell, where the filled and empty levels at that k-point, which may be a defect's, lie within 0.5 eV, and the levels there are smeared by 0.05 eV. A mode's diffusivity sums its couplings to the others by the heat flux, and we gave that sum's delta function a Gaussian's standard deviation of 0.32 meV, which is four spacings of the lower half of the modes. The modes have Bose–Einstein statistics, and the structure is frozen at every temperature. Anharmonicity, the long free paths of sound waves, any electrons' heat and a film's interfaces are left out.", "known_error": "It usually reads low, and it failed its check on changes. For about 35 chalcogenide glasses and films at room temperature, it gave a median of about 0.75 of the measured value, and 0.6 to 1.15 for eight in ten. Most bulk selenides read about 0.7, as did Ge₂Sb₂Te₅, the best-measured film, while one laboratory's films and two Te-rich glasses mostly read high. It followed the changes among bulk Ge–Ga–Se glasses, but among like tellurides it did worse than assuming none. Other temperatures are unchecked, and many such glasses soften or crystallise below 600 K.", "at_300_k_w_per_m_k": 0.135, "along_x_y_and_z_at_300_k_w_per_m_k": [0.137, 0.129, 0.138], "by_temperature_w_per_m_k": {"100 K": 0.126, "150 K": 0.131, "200 K": 0.133, "250 K": 0.134, "300 K": 0.135, "400 K": 0.135, "500 K": 0.135, "600 K": 0.136}}, "run_times": ["r²SCAN+rVV10 relaxation, perturbation theory and Allen–Feldman sums in our DFT code (100 atoms): 1,010 s on 16 vCPUs (AMD EPYC)."]}